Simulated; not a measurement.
{"material": "A free film of monoclinic (P2₁/c) Hf0.5Zr0.5O2 with (011) faces, 8 layers of cations thick, with its lattice free, bare", "series": ["A free film of monoclinic (P2₁/c) Hf0.5Zr0.5O2 with (011) faces, 8 layers of cations thick, bare. What changes is the strain.", "A free film of a compound in the phase monoclinic (P2₁/c) with (011) faces, 8 layers of cations thick, with its lattice free, bare. What changes is the compound.", "A free film of Hf0.5Zr0.5O2 with faces that come from the fluorite cube's {110}, 8 layers of cations thick, with its lattice free, bare. What changes is the phase and its face."], "method": "Plane-wave PAW DFT in VASP 6.6.1, with static nuclei and a 600 eV cutoff, on a neutral periodic film of Zr8Hf8O32 with 14 Å of vacuum and a dipole correction. It was cut from the crystal's r²SCAN+rVV10 structure (indexed on a cell of 5.107, 5.209 and 5.268 Å at 90.0°, 99.2° and 90.0°), with a face of 5.107 × 7.409 Å at 83.5°. Hf and Zr fill alternate planes, which cross the film. Energies are on a 3×1 k-mesh that is shifted off Γ. Levels are on a 2×2 one with Γ, which can miss a band's edge, and so are HSE06's energies, as differences from r²SCAN+rVV10's. One-shot HSE06 is HSE06's energy and levels on r²SCAN+rVV10's orbitals, without self-consistency. There is no vibrational energy, substrate or electrode. It began as the film that was found at that lattice with the help of the learned potential PET-MAD, whose search is in its own record, and r²SCAN+rVV10 then relaxed its atoms and its face's cell, with steps from PET-MAD. Areas are those before that, and its bonds are compared with the crystal's with that strain undone. Every atom was free, with no symmetry. The other functionals' values are single points on that structure and on its crystal's. By our own marks, a film keeps its phase if at most a twentieth of its middle layers' bonds break, as few are new, and as vectors they lie within 0.42 Å of the crystal's on average. A bond that moves by over 1.2 Å counts as broken.", "known_errors": ["r²SCAN+rVV10's bare surface energies, as means over Wulff shapes, against 17 measured on oxides, nearly all by calorimetry on powders: 28% off on average (our mark is 25%), and 7 are too large in size; the changes between them are 79% off (mark 50%), and 37 of 49 go the right way. This missed our marks. The measurements disagree too: monoclinic ZrO2 has 3.45 J/m² by its heat of solution (Radha et al., 2009), and 1.93 by that of adsorbing water (Drazin and Castro, 2015).", "r²SCAN+rVV10's shifts of the outer atoms, against 18 from diffraction on TiO2, Al2O3, MgO and ZnO: 64% off on average (our mark is 40%), and 12 are too large in size; 16 of 18 have the right sign. This missed our marks.", "The crystals' ionisation energies in HSE06, one-shot or self-consistent, against 9 from photoemission on oxides and GaN: 7% off on average (our mark is 10%), and 3 are too large in size; the changes between them are 71% off (mark 50%), and 24 of 27 go the right way. This missed our marks.", "A search with twice the effort, from another seed, found a lower form, by over 0.02 J/m², in 0 of 40 bare films that keep their phase. The largest gain was 0.00 J/m², or 0% of their mean surface energy.", "The records give the forms so found, but a film with no such start may have missed as much.", "In PBEsol, Quantum ESPRESSO's energies for each area differ from VASP's by 1.1% on average, in 82 of our bare films.", "On average over the 306 of our bare Hf0.5Zr0.5O2 films that had both, one-shot HSE06 differs from self-consistent HSE06 by 0.2% in the energy for each area, +0.05 eV (+0.6%) in the ionisation energy and +0.13 eV (+2.4%) in the gap."], "thickness_at_the_crystal's_density_nm": 1.47, "r²SCAN+rVV10_phase": "Of the 78 bonds that its middle has as cut, it has broken 0, and it has made 0 new. As vectors they lie 0.07 Å from the crystal's. The coordination there is 6.8. So it keeps its phase.", "energies": {"about": "The film's energy over that of its crystal, for the area of its two faces, so it's their mean.", "surface_energy_J_per_m2": {"r²SCAN+rVV10": 1.865, "r²SCAN": 1.644, "PBEsol": 1.537, "LDA": 1.734, "one-shot HSE06": 1.524, "HSE06": 1.522, "spread_as_percent_of_the_main_value": 18}, "the_compound's_usual_phase": "monoclinic (P2₁/c)", "the_film's_energy_over_that_phase's_crystal_meV_per_cation": {"r²SCAN+rVV10": 546.9, "r²SCAN": 482.3, "PBEsol": 450.9, "LDA": 508.5, "one-shot HSE06": 447.0, "HSE06": 446.4}}, "r²SCAN+rVV10_stress": {"principal_strains_percent": [1.15, -1.43], "energy_gained_by_freeing_the_lattice_meV_per_cation": 6.8}, "levels_eV": {"the_top's_vacuum_over_the_bottom's": {"r²SCAN+rVV10": -0.01, "r²SCAN": -0.01, "PBEsol": -0.01, "LDA": -0.01, "HSE06": -0.03}, "about_the_edges": "Against the vacuum beside each face. The film's own edges are its last filled and first empty levels, wherever in the film they lie. The crystal's edges are those of the bulk, placed by the mean potential at the middle layers' cations, so they leave out surface states and confinement.", "the_film's_own_edges": {"r²SCAN+rVV10": {"top": {"ionisation_energy": 6.41, "electron_affinity": 2.12}, "bottom": {"ionisation_energy": 6.42, "electron_affinity": 2.14}, "gap": 4.28}, "one-shot HSE06": {"top": {"ionisation_energy": 7.15, "electron_affinity": 1.68}, "bottom": {"ionisation_energy": 7.16, "electron_affinity": 1.7}, "gap": 5.47}, "HSE06": {"top": {"ionisation_energy": 7.06, "electron_affinity": 1.72}, "bottom": {"ionisation_energy": 7.09, "electron_affinity": 1.74}, "gap": 5.34}}, "the_crystal's_edges": {"r²SCAN+rVV10": {"top": {"ionisation_energy": 6.42, "electron_affinity": 2.16}, "bottom": {"ionisation_energy": 6.43, "electron_affinity": 2.17}, "gap": 4.27}, "one-shot HSE06": {"top": {"ionisation_energy": 7.15, "electron_affinity": 1.71}, "bottom": {"ionisation_energy": 7.17, "electron_affinity": 1.72}, "gap": 5.45}, "HSE06": {"top": {"ionisation_energy": 7.07, "electron_affinity": 1.72}, "bottom": {"ionisation_energy": 7.1, "electron_affinity": 1.75}, "gap": 5.35}}}, "r²SCAN+rVV10_structure": {"about": "Coordinations are Hoppe's effective ones, with their weighted bond lengths. An anion's charge is Bader's, with its hydrogens'. A face's anions are those down to 1.2 Å under its outer layer of cations.", "space_group_within_0.05_A": "P1", "its_cut_leaves_two_like_faces": true, "the_crystal": {"coordination": 6.7, "bond_A": 2.134, "bader_charge_e": 2.66, "anions": ["4 O on 3 cations at 2.09 Å, -1.31 e", "4 O on 4 cations at 2.20 Å, -1.36 e"]}, "layers_of_cations_from_the_top": {"coordination": [5.3, 6.4, 6.8, 6.8, 6.8, 6.8, 6.3, 5.3], "bond_A": [2.069, 2.129, 2.133, 2.137, 2.136, 2.133, 2.124, 2.069], "bader_charge_e": [2.59, 2.65, 2.66, 2.66, 2.66, 2.66, 2.64, 2.59]}, "spacings_between_them_A": [1.283, 2.262, 1.49, 2.178, 1.492, 2.28, 1.261], "their_changes_from_the_crystal's_percent": [-16.6, 5.5, -3.1, 1.6, -3.0, 6.4, -18.0], "each_face's_anions_and_any_foreign_ones_inside": {"top": ["1 O on 2 cations at 1.97 Å, -1.21 e", "4 O on 3 cations at 2.13 Å, -1.32 e"], "bottom": ["1 O on 2 cations at 1.97 Å, -1.21 e", "4 O on 3 cations at 2.12 Å, -1.32 e"]}, "cell_A": [[5.166, -0.001, 0.0], [0.85, 7.255, 0.0], [0.0, 0.0, 27.4]], "fractional_positions": {"O": "0.2545 0.4957 0.7444; 0.8223 0.1334 0.7419; 0.7537 0.6568 0.7352; 0.2438 0.8610 0.7092; 0.4109 0.1726 0.6951; 0.9121 0.3757 0.6693; 0.8082 0.8867 0.6638; 0.4423 0.5227 0.6580; 0.3133 0.9948 0.6106; 0.9501 0.6296 0.6055; 0.8493 0.1476 0.6001; 0.3476 0.3438 0.5701; 0.5029 0.6643 0.5642; 0.9916 0.8705 0.5346; 0.8931 0.3836 0.5312; 0.5213 0.0126 0.5237; 0.4001 0.4960 0.4762; 0.0334 0.1258 0.4708; 0.9338 0.6425 0.4661; 0.4300 0.8413 0.4361; 0.5836 0.1627 0.4308; 0.0763 0.3666 0.4007; 0.9778 0.8789 0.3965; 0.6074 0.5128 0.3890; 0.4817 0.9908 0.3425; 0.1202 0.6216 0.3371; 0.0131 0.1388 0.3317; 0.5223 0.3349 0.3040; 0.6862 0.6455 0.2913; 0.1776 0.8581 0.2656; 0.1024 0.3735 0.2599; 0.6685 0.0111 0.2556", "Hf": "0.6058 0.9270 0.7244; 0.0845 0.6263 0.6856; 0.6799 0.4264 0.6010; 0.1592 0.1298 0.5455; 0.7625 0.9212 0.4658; 0.2422 0.6285 0.4122; 0.8488 0.4131 0.3324; 0.3267 0.1167 0.2789", "Zr": "0.5991 0.3967 0.7236; 0.0779 0.1001 0.6688; 0.6819 0.8823 0.5884; 0.1644 0.5892 0.5351; 0.7655 0.3808 0.4558; 0.2459 0.0842 0.4005; 0.8405 0.8862 0.3139; 0.3215 0.5827 0.2753"}}, "run_times": ["a crystal's r²SCAN+rVV10 relaxation in VASP, with steps from PET-MAD (12 atoms): 255 s on 16 vCPUs (AMD EPYC).", "a search of the faces with the learned potential PET-MAD, 2 runs (48 atoms): 185 to 343 s each on 16 vCPUs (AMD EPYC, Intel Xeon).", "a film's r²SCAN+rVV10 relaxation in VASP, with steps from PET-MAD, 2 runs (48 atoms): 394 to 888 s each on 16 vCPUs (AMD EPYC).", "relaxations with the learned potential PET-MAD, 2 runs (48 atoms): 29 to 33 s each on 8 vCPUs (AMD EPYC, Intel Xeon).", "a film's single points in VASP, in r²SCAN+rVV10, r²SCAN, PBEsol and the LDA, with Bader's charges by critic2 (48 atoms): 1,162 s on 16 vCPUs (AMD EPYC).", "a film's one-shot HSE06 single point in VASP, after one in r²SCAN+rVV10 (48 atoms): 803 s on 16 vCPUs (AMD EPYC).", "a film's HSE06 single point in VASP, after one in r²SCAN+rVV10 (48 atoms): 5,069 s on 32 vCPUs (Intel Xeon).", "a crystal's single points in VASP, in r²SCAN+rVV10, r²SCAN, PBEsol and the LDA, with Bader's charges by critic2 (12 atoms): 194 s on 8 vCPUs (Intel Xeon).", "a crystal's one-shot HSE06 single point in VASP, after one in r²SCAN+rVV10, 2 runs (12 atoms): 210 to 284 s each on 8 vCPUs (AMD EPYC).", "a crystal's HSE06 single point in VASP, after one in r²SCAN+rVV10, 2 runs (12 atoms): 754 to 929 s each on 32 vCPUs (AMD EPYC, Intel Xeon).", "a crystal's single points in VASP, in r²SCAN+rVV10, r²SCAN, PBEsol and the LDA, with Bader's charges by critic2 (12 atoms): 322 s on 16 vCPUs (AMD EPYC)."]}